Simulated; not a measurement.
{"subject": "A step of wet etching: the Si–N bond of Si(NH₂)₂F–NHSiH₃, attacked in water by HF with HCl, with 3 further water molecules", "context": "The cluster is a free molecule that stands for one site of silicon nitride, with no lattice to hold it. The etchant is met in HF–HCl cleans. Clusters and etchants are crossed systematically, so this needn't be a workable etch, and one step's rate isn't a film's etch rate.", "cluster_smiles": "N[Si:1](N)(F)[NH:2][SiH3]", "etchant_smiles": "[FH:3].Cl", "numbered_atoms": "1 is the centre, 2 leaves it, and 3 or an atom like it attacks. Protons on N, O, S and halogens are free to move, so the names are of the starting forms.", "total_charge": 0, "method": {"search": "A learned potential (OrbMol-v2), with a correction for the solvent that we fitted to DFT, searched at random for the complexes, intermediates and saddles, with protons passing directly or by way of the other molecules. It kept only paths on which the named etchant breaks the named bond, though a water may bind the centre too, and which leave the cluster's other bonds whole. So an attack by another of the molecules, on another bond or on a capping group may be faster. Most of that search ran on a quicker network that we taught to copy the potential, which then refined the lowest. All structures are closed shells, so no path by way of radicals, or of the solid's own electrons and holes, was searched.", "structures_and_vibrations": "B3LYP-D4 in PySCF, in a C-PCM continuum of water with SMD's radii (but at least 2 Å for metals), then converged the lowest candidates, followed each saddle downhill to both its ends by relaxations in short steps, and gave the vibrations, by differences of its forces. Its basis is def2-SVP on H to F, and def2-TZVP on heavier atoms without the main groups' f functions, with diffuse functions on N, chalcogens and halogens. Every structure, vibration and energy here is from DFT or beyond. ", "energies": "Final energies are single points by PySCF, in the def2-TZVPD basis with density fitting, in SMD's continuum of water at 25 °C, with SMD18's radii for Br and I and at least 2 Å for each metal. Elements past Kr have def2's scalar-relativistic core potentials, and there is no other relativity, no spin–orbit coupling and no counterpoise correction. The second continuum is C-PCM, with 1.2 times the van der Waals radii (1.32 Å for H, and at least 2.4 Å for metals) and no surface tensions. The values in a vacuum are on the same structures. There most ions with two or more negative charges don't bind their last electrons, which only the basis holds in. CCSD(T) is a composite estimate of its basis limit in a vacuum, with ωB97M-V's solvation energy added: Hartree–Fock in quadruple zeta, MP2's correlation extrapolated from triple and quadruple zeta (both by PySCF), and Psi4's DLPNO-CCSD(T) less its local MP2 in triple zeta, with its normal cut-offs, but for a tight one on pairs and looser ones on triples. The bases are jun-cc-pV(n+d)Z for H, B to F and Al to Cl, cc-pwCVnZ for the d block, and aug-cc-pwCVnZ less its highest diffuse shell for the heavier p block, with core potentials from Cu on. The d block's outer cores and the heavier p block's d shells are correlated, and other cores are frozen. On 14 small reactions of ours, the local approximation was 0.014 eV (0.6% of their mean size) from canonical CCSD(T) on average, and at most 0.04 eV (3%), and bound every complex a little too weakly.", "charges_and_bond_orders": "Charges, Wiberg's bond orders (both in intrinsic atomic orbitals) and frontier levels are ωB97M-V's in SMD. Atoms are numbered by their lines in that point's own structure, and angles are in degrees.", "free_energies": "A free energy adds to each method's energy the zero-point and thermal terms of a rigid rotor and harmonic oscillator, with Grimme's free-rotor entropy for soft modes, at 1 mol/L. Each state is the lowest arrangement that was found for it, with no symmetry number or entropy of conformers, so values are for one bond. Changes of conformer and of hydrogen bonds, the moves of protons away from an intermediate's centre or within the reactants' and products' complexes, and a metal's uptake of water are all taken to be fast.", "barriers_and_rates": "The barrier is the largest rise in free energy along the path, from the separate reactants, their complex, or any intermediate that is reached before that rise's top. B3LYP-D4, with estimated thermal terms, judges which minima off the path are so reached. But where such a minimum seemed deep enough to raise the barrier, and its way in lay within about 30 kJ/mol of that top, ωB97M-V at 25 °C settles it for all methods. Every method's barrier is along the path that is lowest by ωB97M-V, which needn't be its own lowest. Rates are Eyring's, with no tunnelling or recrossing. The continuum is that of pure water at 25 °C at every temperature, which is a rough stand-in for a hot or concentrated bath, and its own entropy is counted in the energy. Bringing molecules together costs a gas's entropy here, so a barrier from the separate reactants probably grows too fast with temperature, by roughly 15 kJ/mol in 100 K, and these rates give no reliable activation energy."}, "known_errors": "These calculations missed their check against measurements, in every method. On 31 measured rates of molecules in water, ωB97M-V's barriers are 13 kJ/mol (17%) off on average, which is over a hundredfold in rate. It orders 49 of 53 clearly different pairs of molecules' rates rightly, but its differences are about as far off as the measured ones are large. Against 19 etch rates of Si, Ge and their compounds, each taken as one site's barrier, it's 27 kJ/mol (30%) off, and orders only 16 of 21 clear pairs rightly, so it doesn't predict selectivities. Its 22 activation energies are 30 kJ/mol (51%) too low on average. No molecule tested an oxidation, fluoride's attack on Si, or any bond of Si or Ge but Si–O, and nothing tested HfO₂, ZrO₂, a low-k film or any III–V compound but AlN. For Si–N bonds, ωB97M-V's barriers are 38 kJ/mol (40%) too low on average against six etch rates of silicon nitride, and they wrongly make it faster than silica in dilute HF. In our own tests, three new searches in place of the one, with an earlier and less thorough way of following them up, moved 102 barriers by 4 kJ/mol (6%) on average, 13 of them by over 10, and by at most 26. Converging and vibrating the structures again in a triple-zeta basis on every atom moved 21 smaller cases' barriers by 1.2 kJ/mol (1.4%) on average, and by at most 4. The forces leave out the grid's response. Adding it, on a finer grid, moved 34 structures' free energies by 0.3 kJ/mol on average (0.4% of a typical barrier), and by at most 3.", "separate_reactants": {"about": "The zero of every level is the cluster alone at 1 mol/L, and the etchant together with its waters at 1 mol/L, each in the continuum. That leaves out the coming together of Cl⁻, H₃O⁺ and HF from a dilute bath, whose free energy is +45 kJ/mol by ωB97M-V at 1 mol/L, from three waters round each.", "cluster": {"centre": "Si2", "centre's_charge": 1.85, "centre's_neighbours": [{"atoms": "Si2–N5", "group": "NH(Si), which leaves", "length_ang": 1.715, "bond_order": 0.76, "charge": -1.21, "hydrogen_bonds_accepted": 0}, {"atoms": "Si2–N1", "group": "NH₂", "length_ang": 1.704, "bond_order": 0.82, "charge": -1.06, "hydrogen_bonds_accepted": 0, "angle_from_the_leaving_atom": 121}, {"atoms": "Si2–N3", "group": "NH₂", "length_ang": 1.691, "bond_order": 0.86, "charge": -1.05, "hydrogen_bonds_accepted": 0, "angle_from_the_leaving_atom": 106}, {"atoms": "Si2–F4", "group": "F", "length_ang": 1.635, "bond_order": 0.59, "charge": -0.6, "hydrogen_bonds_accepted": 0, "angle_from_the_leaving_atom": 104}], "highest_filled_eV": -9.524, "lowest_empty_eV": 0.815}, "etchant_with_its_waters": {"molecules": "Cl⁻ + HF + H₃O⁺ + 2 H₂O", "highest_filled_eV": -9.801, "imaginary_modes_counted_as_real_per_cm": ["38i"]}}, "mechanism": "associative: the centre takes a new group, and the bond breaks afterwards", "lowest_path_found": [{"point": "the reactants' complex", "molecules": "Si₂H₉N₃F⁺ + HF + Cl⁻ + 3 H₂O", "free_energy_at_25_C_kJ_per_mol": {"ωB97M-V": -15.3, "PBE0-D3(BJ)": -19.2, "r²SCAN-D4": -13.9, "LC-ωPBE-D3(BJ)": -16.3, "ωB97M-V in C-PCM": -19.8}, "energy_without_thermal_terms_by_ωB97M-V_kJ_per_mol": -83.9, "centre": "Si2", "centre's_charge": 1.9, "centre's_neighbours": [{"atoms": "Si2–N5", "group": "NH(Si), which leaves", "length_ang": 1.681, "bond_order": 0.87, "charge": -1.19, "hydrogen_bonds_accepted": 0}, {"atoms": "Si2–N1", "group": "NH₃", "length_ang": 1.81, "bond_order": 0.58, "charge": -0.82, "hydrogen_bonds_accepted": 0, "angle_from_the_leaving_atom": 114}, {"atoms": "Si2–N3", "group": "NH₂", "length_ang": 1.688, "bond_order": 0.86, "charge": -1.03, "hydrogen_bonds_accepted": 1, "angle_from_the_leaving_atom": 114}, {"atoms": "Si2–F4", "group": "F", "length_ang": 1.611, "bond_order": 0.64, "charge": -0.57, "hydrogen_bonds_accepted": 0, "angle_from_the_leaving_atom": 108}]}, {"point": "saddle 1", "what": "Between the two ends of its descents, Si2–F7 forms and H20 moves from F7 to O10.", "unstable_mode_per_cm": "133i", "that_mode_mostly_changes": ["Si2–F7", "F7–H20", "O10–H20"], "free_energy_at_25_C_kJ_per_mol": {"ωB97M-V": -13.3, "PBE0-D3(BJ)": -7.9, "r²SCAN-D4": -12.3, "LC-ωPBE-D3(BJ)": -10.9, "ωB97M-V in C-PCM": -11.4}, "energy_without_thermal_terms_by_ωB97M-V_kJ_per_mol": -82.2, "centre": "Si2", "centre's_charge": 1.89, "centre's_neighbours": [{"atoms": "Si2–N5", "group": "NH(Si), which leaves", "length_ang": 1.689, "bond_order": 0.83, "charge": -1.2, "hydrogen_bonds_accepted": 0}, {"atoms": "Si2–N1", "group": "NH₃", "length_ang": 1.831, "bond_order": 0.55, "charge": -0.79, "hydrogen_bonds_accepted": 0, "angle_from_the_leaving_atom": 112}, {"atoms": "Si2–N3", "group": "NH₂", "length_ang": 1.676, "bond_order": 0.89, "charge": -1.05, "hydrogen_bonds_accepted": 0, "angle_from_the_leaving_atom": 123}, {"atoms": "Si2–F4", "group": "F", "length_ang": 1.625, "bond_order": 0.61, "charge": -0.59, "hydrogen_bonds_accepted": 0, "angle_from_the_leaving_atom": 105}, {"atoms": "Si2–F7", "group": "F", "length_ang": 2.56, "bond_order": 0.09, "charge": -0.63, "hydrogen_bonds_accepted": 1, "angle_from_the_leaving_atom": 80}], "other_changing_bonds": [{"atoms": "F7–H20", "length_ang": 1.184, "bond_order": 0.37}, {"atoms": "O10–H20", "length_ang": 1.167, "bond_order": 0.46}]}, {"point": "intermediate 1", "what": "an adduct", "molecules": "Si₂H₉N₃F₂ + Cl⁻ + H₃O⁺ + 2 H₂O", "free_energy_at_25_C_kJ_per_mol": {"ωB97M-V": -64.0, "PBE0-D3(BJ)": -62.5, "r²SCAN-D4": -67.9, "LC-ωPBE-D3(BJ)": -61.9, "ωB97M-V in C-PCM": -68.3}, "energy_without_thermal_terms_by_ωB97M-V_kJ_per_mol": -145.4, "centre": "Si2", "centre's_charge": 1.86, "centre's_neighbours": [{"atoms": "Si2–N5", "group": "NH(Si), which leaves", "length_ang": 1.714, "bond_order": 0.81, "charge": -1.18, "hydrogen_bonds_accepted": 0}, {"atoms": "Si2–N1", "group": "NH₃", "length_ang": 1.96, "bond_order": 0.45, "charge": -0.78, "hydrogen_bonds_accepted": 0, "angle_from_the_leaving_atom": 92}, {"atoms": "Si2–N3", "group": "NH₂", "length_ang": 1.764, "bond_order": 0.69, "charge": -0.97, "hydrogen_bonds_accepted": 1, "angle_from_the_leaving_atom": 126}, {"atoms": "Si2–F4", "group": "F", "length_ang": 1.644, "bond_order": 0.58, "charge": -0.6, "hydrogen_bonds_accepted": 0, "angle_from_the_leaving_atom": 120}, {"atoms": "Si2–F7", "group": "F", "length_ang": 1.723, "bond_order": 0.47, "charge": -0.6, "hydrogen_bonds_accepted": 1, "angle_from_the_leaving_atom": 91}]}, {"point": "saddle 2", "what": "Between the two ends of its descents, H27 moves from O11 to N5.", "unstable_mode_per_cm": "911i", "that_mode_mostly_changes": ["N5–H27", "O11–H27"], "free_energy_at_25_C_kJ_per_mol": {"ωB97M-V": -49.1, "PBE0-D3(BJ)": -46.7, "r²SCAN-D4": -52.7, "LC-ωPBE-D3(BJ)": -48.9, "ωB97M-V in C-PCM": -51.4}, "energy_without_thermal_terms_by_ωB97M-V_kJ_per_mol": -122.8, "centre": "Si2", "centre's_charge": 1.86, "centre's_neighbours": [{"atoms": "Si2–N5", "group": "NH(Si), which leaves", "length_ang": 1.801, "bond_order": 0.62, "charge": -1.08, "hydrogen_bonds_accepted": 1}, {"atoms": "Si2–N1", "group": "NH₂", "length_ang": 1.694, "bond_order": 0.88, "charge": -1.03, "hydrogen_bonds_accepted": 0, "angle_from_the_leaving_atom": 124}, {"atoms": "Si2–N3", "group": "NH₃", "length_ang": 1.943, "bond_order": 0.47, "charge": -0.79, "hydrogen_bonds_accepted": 0, "angle_from_the_leaving_atom": 91}, {"atoms": "Si2–F4", "group": "F", "length_ang": 1.718, "bond_order": 0.48, "charge": -0.61, "hydrogen_bonds_accepted": 1, "angle_from_the_leaving_atom": 89}, {"atoms": "Si2–F7", "group": "F", "length_ang": 1.642, "bond_order": 0.59, "charge": -0.6, "hydrogen_bonds_accepted": 0, "angle_from_the_leaving_atom": 113}], "other_changing_bonds": [{"atoms": "N5–H27", "length_ang": 1.339, "bond_order": 0.38}, {"atoms": "O11–H27", "length_ang": 1.19, "bond_order": 0.45}]}, {"point": "intermediate 2", "what": "an adduct", "molecules": "Si₂H₁₀N₃F₂⁺ + Cl⁻ + 3 H₂O", "free_energy_at_25_C_kJ_per_mol": {"ωB97M-V": -72.3, "PBE0-D3(BJ)": -65.4, "r²SCAN-D4": -66.3, "LC-ωPBE-D3(BJ)": -69.4, "ωB97M-V in C-PCM": -78.0}, "energy_without_thermal_terms_by_ωB97M-V_kJ_per_mol": -153.1, "centre": "Si2", "centre's_charge": 1.88, "centre's_neighbours": [{"atoms": "Si2–N5", "group": "NH₂(Si), which leaves", "length_ang": 1.845, "bond_order": 0.55, "charge": -0.98, "hydrogen_bonds_accepted": 0}, {"atoms": "Si2–N1", "group": "NH₂", "length_ang": 1.689, "bond_order": 0.9, "charge": -1.03, "hydrogen_bonds_accepted": 0, "angle_from_the_leaving_atom": 123}, {"atoms": "Si2–N3", "group": "NH₃", "length_ang": 1.947, "bond_order": 0.46, "charge": -0.78, "hydrogen_bonds_accepted": 0, "angle_from_the_leaving_atom": 89}, {"atoms": "Si2–F4", "group": "F", "length_ang": 1.69, "bond_order": 0.51, "charge": -0.62, "hydrogen_bonds_accepted": 0, "angle_from_the_leaving_atom": 90}, {"atoms": "Si2–F7", "group": "F", "length_ang": 1.638, "bond_order": 0.59, "charge": -0.6, "hydrogen_bonds_accepted": 0, "angle_from_the_leaving_atom": 109}]}, {"point": "saddle 3", "what": "Between the two ends of its descents, Si2–O10 forms.", "unstable_mode_per_cm": "72i", "that_mode_mostly_changes": ["Si2–O10"], "free_energy_at_25_C_kJ_per_mol": {"ωB97M-V": -59.5, "PBE0-D3(BJ)": -44.8, "r²SCAN-D4": -50.3, "LC-ωPBE-D3(BJ)": -53.6, "ωB97M-V in C-PCM": -66.2}, "energy_without_thermal_terms_by_ωB97M-V_kJ_per_mol": -139.8, "centre": "Si2", "centre's_charge": 1.89, "centre's_neighbours": [{"atoms": "Si2–N5", "group": "NH₂(Si), which leaves", "length_ang": 1.886, "bond_order": 0.53, "charge": -0.94, "hydrogen_bonds_accepted": 0}, {"atoms": "Si2–N1", "group": "NH₃", "length_ang": 1.903, "bond_order": 0.5, "charge": -0.76, "hydrogen_bonds_accepted": 0, "angle_from_the_leaving_atom": 147}, {"atoms": "Si2–N3", "group": "NH₂", "length_ang": 1.704, "bond_order": 0.79, "charge": -1.05, "hydrogen_bonds_accepted": 0, "angle_from_the_leaving_atom": 106}, {"atoms": "Si2–F4", "group": "F", "length_ang": 1.667, "bond_order": 0.54, "charge": -0.63, "hydrogen_bonds_accepted": 0, "angle_from_the_leaving_atom": 88}, {"atoms": "Si2–F7", "group": "F", "length_ang": 1.668, "bond_order": 0.54, "charge": -0.62, "hydrogen_bonds_accepted": 0, "angle_from_the_leaving_atom": 88}, {"atoms": "Si2–O10", "group": "OH₂", "length_ang": 2.725, "bond_order": 0.09, "charge": -0.78, "hydrogen_bonds_accepted": 0, "angle_from_the_leaving_atom": 75}]}, {"point": "intermediate 3", "what": "an adduct", "molecules": "Si₂H₁₂N₃OF₂⁺ + Cl⁻ + 2 H₂O", "free_energy_at_25_C_kJ_per_mol": {"ωB97M-V": -77.3, "PBE0-D3(BJ)": -65.6, "r²SCAN-D4": -71.2, "LC-ωPBE-D3(BJ)": -74.3, "ωB97M-V in C-PCM": -82.4}, "energy_without_thermal_terms_by_ωB97M-V_kJ_per_mol": -171.3, "centre": "Si2", "centre's_charge": 1.85, "centre's_neighbours": [{"atoms": "Si2–N5", "group": "NH₂(Si), which leaves", "length_ang": 1.948, "bond_order": 0.45, "charge": -0.93, "hydrogen_bonds_accepted": 0}, {"atoms": "Si2–N1", "group": "NH₃", "length_ang": 1.946, "bond_order": 0.46, "charge": -0.76, "hydrogen_bonds_accepted": 0, "angle_from_the_leaving_atom": 174}, {"atoms": "Si2–N3", "group": "NH₂", "length_ang": 1.779, "bond_order": 0.66, "charge": -1.03, "hydrogen_bonds_accepted": 0, "angle_from_the_leaving_atom": 90}, {"atoms": "Si2–F4", "group": "F", "length_ang": 1.697, "bond_order": 0.51, "charge": -0.64, "hydrogen_bonds_accepted": 0, "angle_from_the_leaving_atom": 87}, {"atoms": "Si2–F7", "group": "F", "length_ang": 1.687, "bond_order": 0.52, "charge": -0.64, "hydrogen_bonds_accepted": 0, "angle_from_the_leaving_atom": 90}, {"atoms": "Si2–O10", "group": "OH₂", "length_ang": 1.856, "bond_order": 0.43, "charge": -0.72, "hydrogen_bonds_accepted": 0, "angle_from_the_leaving_atom": 88}]}, {"point": "saddle 4", "what": "Between the two ends of its descents, H25 moves from O10 to O11 and H27 moves from O11 to N3.", "unstable_mode_per_cm": "1131i", "that_mode_mostly_changes": ["N3–H27", "O11–H27"], "free_energy_at_25_C_kJ_per_mol": {"ωB97M-V": -59.2, "PBE0-D3(BJ)": -57.1, "r²SCAN-D4": -66.6, "LC-ωPBE-D3(BJ)": -64.6, "ωB97M-V in C-PCM": -63.4}, "energy_without_thermal_terms_by_ωB97M-V_kJ_per_mol": -140.0, "centre": "Si2", "centre's_charge": 1.84, "centre's_neighbours": [{"atoms": "Si2–N5", "group": "NH₂(Si), which leaves", "length_ang": 1.952, "bond_order": 0.47, "charge": -0.94, "hydrogen_bonds_accepted": 0}, {"atoms": "Si2–N1", "group": "NH₃", "length_ang": 1.949, "bond_order": 0.46, "charge": -0.78, "hydrogen_bonds_accepted": 0, "angle_from_the_leaving_atom": 89}, {"atoms": "Si2–N3", "group": "NH₂", "length_ang": 1.846, "bond_order": 0.59, "charge": -0.9, "hydrogen_bonds_accepted": 1, "angle_from_the_leaving_atom": 92}, {"atoms": "Si2–F4", "group": "F", "length_ang": 1.68, "bond_order": 0.53, "charge": -0.63, "hydrogen_bonds_accepted": 0, "angle_from_the_leaving_atom": 90}, {"atoms": "Si2–F7", "group": "F", "length_ang": 1.691, "bond_order": 0.51, "charge": -0.62, "hydrogen_bonds_accepted": 0, "angle_from_the_leaving_atom": 89}, {"atoms": "Si2–O10", "group": "OH₂", "length_ang": 1.821, "bond_order": 0.48, "charge": -0.73, "hydrogen_bonds_accepted": 0, "angle_from_the_leaving_atom": 177}], "other_changing_bonds": [{"atoms": "N3–H27", "length_ang": 1.308, "bond_order": 0.43}, {"atoms": "O10–H25", "length_ang": 1.064, "bond_order": 0.58}, {"atoms": "O11–H25", "length_ang": 1.437, "bond_order": 0.25}, {"atoms": "O11–H27", "length_ang": 1.211, "bond_order": 0.43}]}, {"point": "intermediate 4", "what": "an adduct", "molecules": "Si₂H₁₂N₃OF₂⁺ + Cl⁻ + 2 H₂O", "free_energy_at_25_C_kJ_per_mol": {"ωB97M-V": -149.5, "PBE0-D3(BJ)": -136.9, "r²SCAN-D4": -143.5, "LC-ωPBE-D3(BJ)": -149.2, "ωB97M-V in C-PCM": -152.1}, "energy_without_thermal_terms_by_ωB97M-V_kJ_per_mol": -246.7, "centre": "Si2", "centre's_charge": 1.86, "centre's_neighbours": [{"atoms": "Si2–N5", "group": "NH₂(Si), which leaves", "length_ang": 1.932, "bond_order": 0.48, "charge": -0.95, "hydrogen_bonds_accepted": 0}, {"atoms": "Si2–N1", "group": "NH₃", "length_ang": 1.93, "bond_order": 0.48, "charge": -0.76, "hydrogen_bonds_accepted": 0, "angle_from_the_leaving_atom": 91}, {"atoms": "Si2–N3", "group": "NH₃", "length_ang": 1.942, "bond_order": 0.46, "charge": -0.76, "hydrogen_bonds_accepted": 0, "angle_from_the_leaving_atom": 90}, {"atoms": "Si2–F4", "group": "F", "length_ang": 1.689, "bond_order": 0.53, "charge": -0.64, "hydrogen_bonds_accepted": 0, "angle_from_the_leaving_atom": 178}, {"atoms": "Si2–F7", "group": "F", "length_ang": 1.703, "bond_order": 0.5, "charge": -0.63, "hydrogen_bonds_accepted": 0, "angle_from_the_leaving_atom": 88}, {"atoms": "Si2–O10", "group": "OH", "length_ang": 1.721, "bond_order": 0.6, "charge": -0.91, "hydrogen_bonds_accepted": 1, "angle_from_the_leaving_atom": 88}]}, {"point": "saddle 5", "what": "Between the two ends of its descents, Si2–N5 breaks.", "unstable_mode_per_cm": "62i", "that_mode_mostly_changes": ["Si2–N5"], "free_energy_at_25_C_kJ_per_mol": {"ωB97M-V": -117.7, "PBE0-D3(BJ)": -104.6, "r²SCAN-D4": -113.6, "LC-ωPBE-D3(BJ)": -110.2, "ωB97M-V in C-PCM": -125.2}, "energy_without_thermal_terms_by_ωB97M-V_kJ_per_mol": -203.0, "centre": "Si2", "centre's_charge": 1.94, "centre's_neighbours": [{"atoms": "Si2–N5", "group": "NH₂(Si), which leaves", "length_ang": 3.059, "bond_order": 0.06, "charge": -1.03, "hydrogen_bonds_accepted": 0}, {"atoms": "Si2–N1", "group": "NH₃", "length_ang": 1.909, "bond_order": 0.5, "charge": -0.77, "hydrogen_bonds_accepted": 0, "angle_from_the_leaving_atom": 92}, {"atoms": "Si2–N3", "group": "NH₃", "length_ang": 1.91, "bond_order": 0.48, "charge": -0.76, "hydrogen_bonds_accepted": 0, "angle_from_the_leaving_atom": 82}, {"atoms": "Si2–F4", "group": "F", "length_ang": 1.641, "bond_order": 0.58, "charge": -0.6, "hydrogen_bonds_accepted": 0, "angle_from_the_leaving_atom": 68}, {"atoms": "Si2–F7", "group": "F", "length_ang": 1.633, "bond_order": 0.58, "charge": -0.6, "hydrogen_bonds_accepted": 0, "angle_from_the_leaving_atom": 171}, {"atoms": "Si2–O10", "group": "OH", "length_ang": 1.634, "bond_order": 0.77, "charge": -0.93, "hydrogen_bonds_accepted": 0, "angle_from_the_leaving_atom": 76}]}, {"point": "the products' complex", "molecules": "SiH₇N₂OF₂⁺ + SiH₅N + Cl⁻ + 2 H₂O", "free_energy_at_25_C_kJ_per_mol": {"ωB97M-V": -130.4, "PBE0-D3(BJ)": -121.9, "r²SCAN-D4": -129.0, "LC-ωPBE-D3(BJ)": -125.9, "ωB97M-V in C-PCM": -138.5}, "energy_without_thermal_terms_by_ωB97M-V_kJ_per_mol": -212.9, "centre": "Si2", "centre's_charge": 1.96, "centre's_neighbours": [{"atoms": "Si2–N5", "group": "NH₂(Si), which leaves", "length_ang": 3.875, "bond_order": 0, "charge": -1.02, "hydrogen_bonds_accepted": 1}, {"atoms": "Si2–N1", "group": "NH₃", "length_ang": 1.902, "bond_order": 0.51, "charge": -0.77, "hydrogen_bonds_accepted": 0}, {"atoms": "Si2–N3", "group": "NH₃", "length_ang": 1.902, "bond_order": 0.5, "charge": -0.77, "hydrogen_bonds_accepted": 0}, {"atoms": "Si2–F4", "group": "F", "length_ang": 1.63, "bond_order": 0.6, "charge": -0.6, "hydrogen_bonds_accepted": 0}, {"atoms": "Si2–F7", "group": "F", "length_ang": 1.633, "bond_order": 0.59, "charge": -0.59, "hydrogen_bonds_accepted": 0}, {"atoms": "Si2–O10", "group": "OH", "length_ang": 1.633, "bond_order": 0.77, "charge": -0.9, "hydrogen_bonds_accepted": 1}]}], "net_reaction": {"about": "That bond's reaction with the neutral reagent, between separate molecules in the continuum with no explicit water, each at 1 mol/L but for water, which is pure. Against eight measured equilibria, ωB97M-V's net reactions are 28 kJ/mol (109%) too favourable for the four in which HF replaces a borate's OH, and 6 (47%) off on average for the rest. Against the NBS tables (Wagman et al., J. Phys. Chem. Ref. Data 11, Suppl. 2, 1982), ωB97M-V in SMD hydrates a lone HF 14 kJ/mol (43%) too weakly, and a water 4 kJ/mol (16%) too strongly, which by itself makes the side with HF too high.", "smiles": "F + N[Si](N)(F)N[SiH3] >> N[SiH3] + N[Si](N)(F)F", "free_energy_at_25_C_kJ_per_mol": {"ωB97M-V": -77.1, "PBE0-D3(BJ)": -72.6, "r²SCAN-D4": -81.5, "LC-ωPBE-D3(BJ)": -72.2, "CCSD(T)": -76.4, "ωB97M-V in C-PCM": -78.3}, "energy_without_thermal_terms_by_ωB97M-V_kJ_per_mol": -70.9}, "other_saddles_or_held_points": {"about": "These are the structures' own B3LYP-D4 energies, with no thermal terms, above the reactants' complex. None is on the paths above.", "list": [{"between": ["intermediate 4", "an adduct"], "is_a_saddle": true, "energy_kJ_per_mol": -61.8, "changing_bonds_ang": ["N–H 1.57", "O–H 1.18", "O–H 1.06", "O–H 1.25"]}, {"between": ["an adduct", "an adduct"], "is_a_saddle": true, "energy_kJ_per_mol": -57.4, "changing_bonds_ang": ["Si–O 2.96"]}, {"between": ["an adduct", "an adduct"], "is_a_saddle": true, "energy_kJ_per_mol": -57.0, "changing_bonds_ang": ["O–H 1.22", "O–H 1.19"]}, {"between": ["intermediate 4", "an adduct"], "is_a_saddle": true, "energy_kJ_per_mol": -50.8, "changing_bonds_ang": ["N–H 1.64", "O–H 1.24", "O–H 1.04", "O–H 1.19"]}, {"between": ["intermediate 2", "an adduct"], "is_a_saddle": true, "energy_kJ_per_mol": -23.1, "changing_bonds_ang": ["N–H 1.40", "O–H 1.50", "O–H 1.04", "O–H 1.15"]}, {"between": ["intermediate 1", "an adduct"], "is_a_saddle": true, "energy_kJ_per_mol": -22.3, "changing_bonds_ang": ["N–H 2.83", "O–H 1.44", "O–H 1.06"]}]}, "starts_in_the_search": 9820, "series": ["Si–NHSiH₃, with NH₂ or F on the centre, in which what changes is the number of F groups on the centre", "Si(NH₂)₂F–NHSiH₃ with each etchant"], "structures_ang": {"the separate cluster": ["N 1.978 -0.869 -0.623", "Si 0.960 0.347 0.002", "N 0.680 -0.005 1.632", "F 1.819 1.703 -0.305", "N -0.572 0.676 -0.695", "Si -2.114 -0.007 -0.296", "H 1.685 -1.843 -0.571", "H 2.507 -0.700 -1.476", "H 1.382 -0.459 2.212", "H -0.009 0.494 2.191", "H -0.570 1.290 -1.511", "H -3.070 0.368 -1.366", "H -2.635 0.493 1.004", "H -2.042 -1.488 -0.196"], "the reactants' complex": ["N -0.356 1.830 0.407", "Si 1.294 1.169 0.749", "N 1.717 0.368 -0.675", "F 2.093 2.532 1.066", "N 1.358 0.195 2.118", "Si 1.153 -1.527 2.347", "F -1.708 -2.401 -0.091", "Cl 0.047 2.606 -2.626", "O -0.108 -1.633 -1.668", "O -2.316 -0.032 1.064", "O -1.325 -0.055 -3.459", "H -1.112 1.112 0.585", "H -0.421 2.143 -0.595", "H 1.567 0.885 -1.549", "H 2.595 -0.153 -0.705", "H 1.477 0.714 2.993", "H 2.191 -2.009 3.288", "H 1.305 -2.182 1.031", "H -0.181 -1.845 2.913", "H -0.987 -2.065 -0.792", "H -0.586 -1.081 -2.352", "H -0.589 2.645 0.989", "H 0.521 -1.005 -1.235", "H -2.274 -0.144 2.026", "H -2.127 -0.925 0.697", "H -2.278 0.026 -3.298", "H -0.950 0.831 -3.228"], "saddle 1": ["N -0.083 1.750 0.352", "Si -1.611 1.052 -0.376", "N -2.871 1.097 0.728", "F -1.912 2.277 -1.400", "N -1.286 -0.280 -1.363", "Si -1.650 -1.969 -1.142", "F -0.904 -0.654 1.396", "Cl 2.609 1.560 -1.314", "O 2.291 -1.544 -1.132", "O 1.344 -1.342 1.332", "O 2.918 0.761 1.740", "H 0.758 1.678 -0.275", "H 0.161 1.262 1.223", "H -3.739 1.581 0.509", "H -2.958 0.424 1.482", "H -0.893 -0.043 -2.277", "H -1.957 -2.520 -2.487", "H -2.834 -2.124 -0.269", "H -0.524 -2.757 -0.587", "H 0.223 -1.017 1.358", "H 1.727 -1.881 -1.845", "H -0.192 2.745 0.585", "H 2.394 -0.579 -1.316", "H 1.616 -1.517 0.381", "H 1.904 -0.552 1.598", "H 2.552 1.478 2.281", "H 2.918 1.112 0.818"], "intermediate 1": ["N -1.533 1.726 -0.519", "Si -0.865 -0.033 0.031", "N 0.123 0.744 1.270", "F -0.138 -0.094 -1.442", "N -2.455 -0.636 0.242", "Si -2.915 -2.231 0.752", "F -0.187 -1.569 0.417", "Cl 0.851 3.754 -1.593", "O 2.230 1.831 0.225", "O 2.446 -2.243 0.079", "O 3.482 -0.012 -1.043", "H -2.060 2.214 0.213", "H -0.776 2.370 -0.823", "H 0.452 0.107 1.997", "H -0.295 1.553 1.734", "H -3.238 -0.004 0.081", "H -2.378 -2.581 2.092", "H -4.399 -2.240 0.827", "H -2.491 -3.288 -0.199", "H 3.114 -0.867 -0.691", "H -2.167 1.646 -1.322", "H 1.375 1.347 0.676", "H 1.843 2.506 -0.425", "H 2.735 1.117 -0.318", "H 2.493 -3.044 -0.464", "H 1.488 -2.067 0.192", "H 3.266 -0.007 -1.988"], "saddle 2": ["N -1.468 -1.300 -0.571", "Si -1.152 0.356 -0.736", "N -2.080 0.724 0.931", "F -0.352 0.123 -2.239", "N 0.338 1.154 -0.113", "Si 1.196 2.334 -1.148", "F -2.196 1.400 -1.454", "Cl 1.334 -2.622 2.367", "O 1.840 -1.617 -2.248", "O -0.656 -0.359 3.174", "O 2.068 -0.659 0.212", "H -1.130 -1.984 -1.240", "H -1.929 -1.726 0.226", "H -2.156 1.730 1.116", "H -3.042 0.371 0.907", "H 0.225 1.548 0.826", "H 2.147 1.608 -2.014", "H 0.242 3.113 -1.965", "H 1.929 3.233 -0.229", "H 2.072 -1.145 -0.667", "H -1.619 0.297 1.762", "H 1.561 -2.542 -2.328", "H 1.037 -1.091 -2.436", "H -1.198 -0.697 3.903", "H -0.050 -1.104 2.942", "H 1.809 -1.322 0.924", "H 1.228 0.177 0.099"], "intermediate 2": ["N -0.272 -2.231 -1.824", "Si 0.365 -0.667 -1.762", "N 1.432 -1.155 -0.208", "F -0.511 -0.169 -3.118", "N -0.396 0.690 -0.771", "Si -1.239 2.047 -1.635", "F 1.760 -0.131 -2.432", "Cl -0.196 -2.318 2.391", "O -2.264 -0.502 0.934", "O 0.598 0.567 3.328", "O 1.593 1.592 1.010", "H -0.052 -2.979 -1.173", "H -0.945 -2.508 -2.532", "H 2.116 -1.879 -0.453", "H 1.971 -0.362 0.160", "H 0.318 1.105 -0.119", "H -0.317 2.605 -2.639", "H -1.523 3.043 -0.579", "H -2.493 1.532 -2.210", "H 0.884 -1.532 0.592", "H -1.100 0.252 -0.112", "H -2.616 0.133 1.576", "H -1.684 -1.103 1.462", "H 1.244 0.489 4.047", "H 0.365 -0.364 3.095", "H 1.694 2.554 1.075", "H 1.268 1.292 1.898"], "saddle 3": ["N 0.897 -1.085 -2.699", "Si -0.391 -0.528 -1.414", "N -1.900 -0.465 -2.201", "F -0.417 -2.115 -0.903", "N -0.722 -0.021 0.372", "Si -2.464 0.153 0.822", "F 0.133 1.029 -1.703", "Cl 1.000 -1.753 2.547", "O 1.485 1.199 3.454", "O 2.040 -0.647 -0.189", "O 0.475 2.441 1.229", "H 1.820 -1.174 -2.256", "H 0.992 -0.415 -3.470", "H -0.279 -0.694 1.032", "H -2.161 0.314 -2.798", "H 1.876 -1.038 0.701", "H -2.466 0.429 2.277", "H -3.157 -1.116 0.539", "H -3.023 1.297 0.081", "H 0.666 -1.997 -3.106", "H -2.432 -1.305 -2.409", "H 2.436 1.311 3.609", "H 1.378 0.246 3.217", "H -0.250 0.888 0.584", "H 2.350 0.253 -0.007", "H 0.912 2.060 2.032", "H 1.202 2.733 0.660"], "intermediate 3": ["N -1.080 1.070 -1.467", "Si -1.073 -0.231 -0.020", "N -0.748 0.951 1.268", "F -1.239 -1.426 -1.214", "N -1.086 -1.669 1.293", "Si -0.673 -1.094 2.962", "F -2.746 -0.072 0.127", "Cl 1.840 2.071 -2.882", "O 2.325 1.543 0.150", "O 0.754 -0.504 -0.195", "O 1.714 -1.035 -2.562", "H -1.593 0.725 -2.284", "H -1.545 1.934 -1.172", "H -2.010 -2.119 1.294", "H -0.441 -2.416 1.008", "H 1.071 -0.839 -1.096", "H -0.681 -2.371 3.739", "H -1.740 -0.259 3.536", "H 0.702 -0.576 3.039", "H -0.146 1.350 -1.813", "H 0.112 1.497 1.242", "H 2.301 1.821 -0.800", "H 3.251 1.314 0.328", "H 1.382 0.251 0.044", "H 1.080 -1.416 -3.190", "H 1.790 -0.082 -2.819", "H -1.519 1.581 1.484"], "saddle 4": ["N -1.142 -0.497 0.570", "Si 0.504 0.201 -0.205", "N 0.633 -1.352 -1.193", "F 1.942 0.798 -0.834", "N 1.495 -0.577 1.286", "Si 1.597 0.327 2.847", "F 0.266 1.599 0.716", "Cl -0.052 -3.339 1.653", "O -2.364 2.693 -0.899", "O -0.463 0.979 -1.537", "O -1.015 -0.914 -3.018", "H -1.872 -0.617 -0.139", "H -1.020 -1.427 1.018", "H 1.126 -1.537 1.482", "H 0.416 -2.203 -0.661", "H 2.447 -0.745 0.935", "H 2.327 1.587 2.619", "H 2.349 -0.538 3.784", "H 0.221 0.532 3.335", "H -1.533 0.132 1.278", "H 1.575 -1.485 -1.569", "H -2.602 3.294 -1.624", "H -2.091 3.278 -0.173", "H -1.170 1.651 -1.300", "H -0.806 0.302 -2.283", "H -0.579 -0.870 -3.883", "H -0.188 -1.271 -2.209"], "intermediate 4": ["N -0.363 -2.320 0.450", "Si -1.180 -0.606 0.104", "N -2.036 1.081 -0.336", "F -2.631 -1.167 0.760", "N 0.456 0.032 -0.701", "Si 0.700 -0.143 -2.479", "F -1.645 -1.179 -1.430", "Cl 2.868 -1.645 0.606", "O 1.318 2.666 0.233", "O -0.631 0.025 1.608", "O 1.861 0.888 2.296", "H -0.520 -2.993 -0.307", "H 0.662 -2.272 0.603", "H 1.265 -0.446 -0.244", "H -2.898 1.187 0.208", "H 2.378 0.170 1.871", "H 2.015 0.472 -2.770", "H 0.726 -1.577 -2.816", "H -0.367 0.598 -3.178", "H -0.761 -2.736 1.298", "H -1.458 1.898 -0.114", "H 0.639 3.276 0.557", "H 1.600 2.154 1.029", "H -1.236 -0.134 2.345", "H 0.931 0.580 2.164", "H 0.615 1.026 -0.436", "H -2.307 1.162 -1.322"], "saddle 5": ["N 0.493 -2.028 0.131", "Si 0.344 -0.838 1.617", "N 0.394 0.462 3.014", "F 1.981 -0.731 1.573", "N 1.284 1.537 -0.066", "Si -0.016 2.614 -0.421", "F 0.037 -2.051 2.665", "Cl 1.982 -0.762 -2.450", "O -0.951 -0.317 -3.350", "O -1.036 -0.152 1.075", "O -2.220 -1.162 -1.101", "H 0.932 -1.580 -0.703", "H 1.088 -2.832 0.360", "H 1.605 0.921 -0.821", "H 0.656 1.385 2.649", "H -1.106 -0.896 -4.112", "H -1.030 1.884 -1.213", "H -0.610 3.099 0.852", "H 0.369 3.829 -1.199", "H -0.410 -2.404 -0.180", "H 1.072 0.233 3.749", "H 2.090 1.900 0.443", "H -1.809 -0.850 -1.949", "H -1.473 -0.485 0.246", "H -3.152 -0.902 -1.154", "H 0.003 -0.451 -3.120", "H -0.519 0.577 3.467"], "the products' complex": ["N 2.051 1.166 0.512", "Si 1.440 0.026 -0.882", "N 0.935 -1.237 -2.211", "F 2.792 0.354 -1.730", "N -0.060 1.078 2.533", "Si -0.986 -0.391 2.578", "F 1.538 -1.214 0.175", "Cl -0.599 3.458 0.199", "O -2.497 -0.028 -1.757", "O 0.067 0.870 -1.146", "O -1.511 -2.557 -1.335", "H 1.394 1.121 1.331", "H 2.979 0.895 0.852", "H 0.315 1.407 3.425", "H 0.082 -1.766 -1.933", "H -1.434 -2.686 -0.377", "H -1.382 -0.724 1.191", "H -0.128 -1.465 3.137", "H -2.223 -0.322 3.406", "H 2.114 2.152 0.236", "H 1.669 -1.932 -2.384", "H -3.080 0.327 -1.069", "H -0.473 1.875 2.033", "H -0.125 1.740 -0.681", "H -1.999 -1.703 -1.431", "H -1.611 0.351 -1.557", "H 0.733 -0.795 -3.114"]}, "run_times": ["search by a learned potential (OrbMol-v2) plus a model of solvation (27 atoms): 928 s on 32 vCPUs (AMD EPYC).", "convergence of saddles, with the descents to their ends, by B3LYP-D4 in C-PCM water, in PySCF, 11 runs (27 atoms): 284 to 1,181 s each on 8 vCPUs (AMD EPYC, Intel Xeon).", "relaxation of the lowest candidates by B3LYP-D4 in C-PCM water, in PySCF, 9 runs (27 atoms): 41 to 643 s each on 8 vCPUs (AMD EPYC, Intel Xeon).", "vibrations by B3LYP-D4 in C-PCM water, in PySCF, 12 runs (14 to 27 atoms): 147 to 1,457 s each on 16 vCPUs (AMD EPYC, Intel Xeon).", "search by a learned potential (OrbMol-v2) plus a model of solvation, 2 runs (13 to 14 atoms): 185 to 255 s each on 16 vCPUs (AMD EPYC, Intel Xeon).", "relaxation of the lowest candidates by B3LYP-D4 in C-PCM water, in PySCF, 5 runs (2 to 14 atoms): 12 to 258 s each on 4 vCPUs (AMD EPYC, Intel Xeon).", "vibrations by B3LYP-D4 in C-PCM water, in PySCF, 4 runs (2 to 13 atoms): 7 to 166 s each on 4 vCPUs (AMD EPYC).", "search by a learned potential (OrbMol-v2) plus a model of solvation, 3 runs (2 to 9 atoms): 11 to 204 s each on 4 vCPUs (AMD EPYC).", "def2-TZVPD single points in PySCF, in four functionals in SMD water, and in ωB97M-V also in C-PCM and a vacuum, 16 runs (2 to 27 atoms): 11 to 1,055 s each on 4 vCPUs (AMD EPYC)."]}